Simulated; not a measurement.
{"formula": "Sr2MgBiP", "space_group": "Cmc2_1", "property": "electric field gradients and quadrupole couplings", "method": {"name": "r²SCAN+rVV10", "program": "dft", "known_error": "In our tests on 74 crystals, 83 quadrupole couplings of various elements lay typically 10% from the measured ones, and within 25% four times in five, though small ones can be far off."}, "notes": ["The gradients are for atoms at rest. Vzz is the tensor's principal value of largest size. A coupling is the size of eQVzz/h, for the isotope's tabulated quadrupole moment Q (Stone, IAEA, INDC(NDS)-0833, 2021, and for Bi arXiv:2503.19488). A site's number counts its element's sites in the structure's order. The gradients are calculated with harder PAW data than usual, which can change the gradients at elements other than Bi by about a tenth.", "Spin–orbit coupling is left out, which can move the gradients at and beside Bi. In our tests it moved some heavy elements' by next to nothing, and Bi's in Bi₂Se₃ by over half.", "The remaining notes are on the crystal's structure and ground state.", "Without spin–orbit coupling, the gap in r²SCAN+rVV10 of a compound of Pb, Bi or Po can be far wider than the real one, as it is in PbTe and Bi₂Te₃.", "With spin–orbit coupling a gap in r²SCAN+rVV10 is usually too narrow, so it needn't be nearer the real one than the gap without."], "caution": "Some of these results are doubtful; see the notes after them.", "structure": {"cell": {"a": 4.61, "b": 17.966, "c": 7.291}, "sites": [["Sr", "4a", 0, 0.0229, 0], ["Sr", "4a", 0, 0.1892, 0.281], ["Mg", "4a", 0, 0.4083, 0.1446], ["Bi", "4a", 0, 0.1749, 0.7556], ["P", "4a", 0, 0.4453, 0.7905]], "relaxed_in": "r²SCAN+rVV10", "starting_structure": "a calculated one from the Open Quantum Materials Database"}, "values": {"sites": {"Sr1": {"Vzz_1e21_V_per_m2": 4.32, "asymmetry": 0.85, "isotope": "87Sr", "quadrupole_coupling_size_MHz": 31.8, "highest_NQR_line_MHz": 4.98}, "Sr2": {"Vzz_1e21_V_per_m2": 2.81, "asymmetry": 0.34, "isotope": "87Sr", "quadrupole_coupling_size_MHz": 20.7, "highest_NQR_line_MHz": 3.42}, "Mg": {"Vzz_1e21_V_per_m2": 0.92, "asymmetry": 0.12, "isotope": "25Mg", "quadrupole_coupling_size_MHz": 4.45, "highest_NQR_line_MHz": 1.33}, "Bi": {"Vzz_1e21_V_per_m2": 18.9, "asymmetry": 0.85, "Vzz_axis": "at 55° to its shortest bond (to Mg)", "isotope": "209Bi", "quadrupole_coupling_size_MHz": 193, "highest_NQR_line_MHz": 30.2}, "P": {"Vzz_1e21_V_per_m2": 3.04, "asymmetry": 0.06}}}, "ground_state": {"method": "r²SCAN+rVV10", "program": "dft", "energy_above_hull_meV_per_atom": 68, "magnetic_order": "none"}, "notes_on_the_results": {"notes": ["By Löwdin's projections, Bi's p orbital along the axis of Vzz holds 1.38 electrons, and the two across it 1.45 each on average. These counts move charge from anions to cations, so they compare only between sites with like neighbours, and to about 0.03 electron. In our tests an imbalance of under 0.2 electron followed the gradient poorly.", "Where the asymmetry is near 1, Vzz's sign and axis say little."]}, "run_times": {"this_property": ["r²SCAN+rVV10 single point with electric field gradients (10 atoms, 160 k-points, 800 eV cutoff): 92 s on 4 vCPUs (AMD EPYC).", "r²SCAN+rVV10 single point (10 atoms, 160 k-points): 41 s on 4 vCPUs (AMD EPYC).", "Together these used 8.9 vCPU-minutes."]}}